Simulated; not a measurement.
{"formula": "InSe", "space_group": "Pnnm", "property": "relaxed structure and formation energy", "method": {"name": "r²SCAN+rVV10", "program": "dft", "known_error": "On compounds with a large volume per atom in our tests, it missed measured formation enthalpies by 0.06 eV per atom and volumes by 1.7% on average. Its competing phases and elements may have used any of our builds. Put on one zero, their energies agreed within 0.13 meV per atom in nine of ten, but about one magnetic run in fifty ended in another state."}, "notes": ["A learned potential took the relaxation's first steps, and DFT finished it. No distortion of lower symmetry was looked for, except any that an order of spins or orbitals brings, so the crystal may be unstable against one.", "The hull is built from a list of measured and predicted phases of these elements, in the same method. Most of those were relaxed by a learned potential and then loosely by DFT, which in a few left the potential's cell as it was.", "The formation energy is relative to fcc In and trigonal Se."], "caution": "Some of these results are doubtful; see the notes after them.", "structure": {"cell": {"a": 4.604, "b": 11.074, "c": 4.125}, "sites": [["In", "4g", 0.114, 0.1176, 0], ["Se", "4g", 0.016, 0.6497, 0]], "relaxed_in": "r²SCAN+rVV10", "before_relaxation": {"source": "a calculated one from the Alexandria database", "space_group": "Pnnm", "cell": {"a": 4.892, "b": 11.092, "c": 4.179}, "sites": [["In", "4g", 0.1161, 0.1182, 0], ["Se", "4g", 0.0352, 0.6502, 0]]}}, "values": {"formation_energy_eV_per_atom": -0.639, "energy_above_hull_meV_per_atom": 16, "cohesive_energy_eV_per_atom": 3.31, "band_gap_eV": 0.88, "gap_is_direct": false, "least_direct_gap_eV": 1.55, "density_g_per_cm3": 6.12, "volume_Å3_per_atom": 26.29, "magnetic_order": "none", "dimensions_of_bonding": 3, "is_polar": false, "nearest_neighbours_Å": {"In–Se": 2.64}, "neighbours": {"In": "3 Se (1 at 2.64 and 2 at 2.70 Å) and 1 In at 2.81 Å [InSe₃, with angles of 91 and 100°]", "Se": "3 In (1 at 2.64 and 2 at 2.70 Å)"}, "lowest_mixture_of_other_formulas": [{"formula": "In6Se7", "space_group": "P2_1/m", "share_of_atoms": 0.65, "formation_energy_eV_per_atom": -0.645, "structure_is_from": "the Materials Project"}, {"formula": "In4Se3", "space_group": "Pnnm", "share_of_atoms": 0.35, "formation_energy_eV_per_atom": -0.552, "structure_is_from": "the Materials Project"}], "energy_above_that_mixture_meV_per_atom": -26}, "measured": ["Measured on InSe (phase not stated): band gap 1.2 eV.", "Measured on InSe (phase not stated): band gap 1.23 eV (single crystal, 298 K, indirect).", "Measured on InSe (ε and β): band gap 1.25 eV (298 K, direct, approximate).", "Measured on InSe (rhombohedral, R3m): density 5.59 g/cm³.", "Measured on InSe (phase not stated): density 5.55 g/cm³.", "Measured on InSe (R3m): formation enthalpy -118 kJ/mol (at 298 K).", "Measured on InSe (phase not stated): formation enthalpy -118 kJ/mol (298.15 K).", "Measured on InSe (phase not stated): formation enthalpy -118 kJ/mol, or -0.6115 eV/atom (298.15 K).", "Measured on InSe (layered): smallest direct gap 1.42 eV (optical).", "Measured on InSe (rhombohedral, R3m): smallest direct gap 1.35 eV.", "Measured on InSe (hexagonal layered): smallest direct gap 1.4 eV."], "notes_on_the_results": {"notes": ["Through its 3 Se, In shares corners with 6 In (In–Se–In 100 to 106°).", "The crystal lies 16 meV per atom above another structure of this formula, one from the Materials Project in space group R3m. That structure has a formation energy of −0.654 eV per atom and 29.4 Å³ per atom, and is listed with 4 atoms in its primitive cell. On its own mesh of k-points, that structure's gap is 0.8 eV in r²SCAN+rVV10 (a full calculation, which looks between those k-points, may find it up to 1 eV narrower, or closed). The Materials Project or the COD lists a sample in that space group.", "The relaxed crystal is itself among the listed phases, one built by analogy with a form of InS.", "No moments survive from a start with parallel spins.", "The band gap is indirect, from a point near k = (0.38, 0, 0) to a point near k = (0, 0.29, 0). The least direct gap lies at a point near k = (0, 0.28, 0). Here k is in the reciprocal axes of the conventional cell.", "At its size, the gap in r²SCAN+rVV10 is typically 20 to 40% too narrow, by our tests, and can be under half the real one."]}, "run_times": {"relaxation_and_ground_state": ["The learned potential PET-MAD, first guess at the structure, which DFT may not use (8 atoms): 11 s on 4 vCPUs (AMD EPYC).", "r²SCAN+rVV10 single point, 2 runs (8 atoms): 17 s (48 k-points, spin-polarised) and 30 s (192 k-points) on 4 vCPUs.", "r²SCAN+rVV10 relaxation (8 atoms, 48 k-points, 7 steps): 27 s on 4 vCPUs (AMD EPYC).", "r²SCAN+rVV10 single point with band energies (8 atoms, 48 k-points, bands at 86 k-points): 7 s on 16 vCPUs (AMD EPYC).", "r²SCAN+rVV10 single point with band energies, 3 runs (8 atoms, 48 k-points): from 11 s (bands at 8 k-points) to 18 s (bands at 29 k-points) on 4 vCPUs (AMD EPYC), summing to 43 s.", "Together these used 10 vCPU-minutes."]}}